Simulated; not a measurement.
{"formula": "HfPtCu", "space_group": "I4mm", "property": "relaxed structure and formation energy", "method": {"name": "r²SCAN", "program": "dft", "known_error": "On alloys and other crystals with few anions or none in our tests, it missed measured formation enthalpies by 0.05 eV per atom and volumes by 1.5% on average. Its competing phases and elements may have used any of our builds. Put on one zero, their energies agreed within 0.13 meV per atom in nine of ten, but about one magnetic run in fifty ended in another state."}, "notes": ["A learned potential took the relaxation's first steps, and DFT finished it. No distortion of lower symmetry was looked for, except any that an order of spins or orbitals brings, so the crystal may be unstable against one.", "The values with spin–orbit coupling rest on a further run, with no atom moved. All the others leave it out.", "The hull is built from a list of measured and predicted phases of these elements, in the same method. Most of those were relaxed by a learned potential and then loosely by DFT, which in a few left the potential's cell as it was.", "In our tests the cohesive energies of 22 transition metals missed by 0.4 eV per atom on average, and a compound carries its elements' errors in proportion.", "The states at the Fermi level are averaged over about 0.1 eV.", "The formation energy is relative to hcp Hf, fcc Pt and fcc Cu."], "structure": {"cell": {"a": 3.411, "c": 8.302}, "sites": [["Hf", "2a", 0, 0, 0], ["Pt", "2a", 0, 0, 0.3389], ["Cu", "2a", 0, 0, 0.6709]], "relaxed_in": "r²SCAN", "before_relaxation": {"source": "a calculated one from the Open Quantum Materials Database", "space_group": "I4mm", "cell": {"a": 3.429, "c": 8.332}, "sites": [["Hf", "2a", 0, 0, 0], ["Pt", "2a", 0, 0, 0.3402], ["Cu", "2a", 0, 0, 0.6713]]}}, "values": {"formation_energy_eV_per_atom": -0.788, "energy_above_hull_meV_per_atom": 37, "cohesive_energy_eV_per_atom": 6.1, "band_gap_eV": 0.0, "states_at_fermi_level_per_eV_per_atom": 0.33, "unenhanced_sommerfeld_coefficient_mJ_per_K2_per_mol_of_atoms": 0.77, "density_g_per_cm3": 15.03, "volume_Å3_per_atom": 16.1, "magnetic_order": "none", "formation_energy_with_spin_orbit_eV_per_atom": -0.78, "band_gap_with_spin_orbit_eV": 0.0, "states_at_fermi_level_with_spin_orbit_per_eV_per_atom": 0.33, "dimensions_of_bonding": 3, "is_polar": true, "nearest_neighbours_Å": {"Hf–Cu": 2.73, "Pt–Cu": 2.76}, "neighbours": {"Hf": "5 Cu (1 at 2.73 and 4 at 2.80 Å), 5 Pt (4 at 2.76 and 1 at 2.81 Å) and 4 Hf at 3.41 Å", "Pt": "5 Cu (1 at 2.76 and 4 at 2.79 Å) and 5 Hf (4 at 2.76 and 1 at 2.81 Å)", "Cu": "5 Hf (1 at 2.73 and 4 at 2.80 Å) and 5 Pt (1 at 2.76 and 4 at 2.79 Å)"}, "shortest_distances_of_other_pairs_Å": {"Pt–Pt": 3.41, "Cu–Cu": 3.41}, "lowest_mixture_of_other_formulas": [{"formula": "HfPt", "space_group": "Cmcm", "share_of_atoms": 0.5, "formation_energy_eV_per_atom": -1.221, "structure_is_from": "the Materials Project"}, {"formula": "HfPtCu4", "space_group": "F-43m", "share_of_atoms": 0.5, "formation_energy_eV_per_atom": -0.426, "structure_is_from": "Alexandria"}], "energy_above_that_mixture_meV_per_atom": 35}, "notes_on_the_results": {"notes": ["The crystal lies 37 meV per atom above another structure of this formula, one built by analogy with a form of HfCoCu, in space group Cmcm. That structure has a formation energy of −0.825 eV per atom and 16.4 Å³ per atom, and is listed with 6 atoms in its primitive cell. On its own mesh of k-points, that structure's gap is zero in r²SCAN.", "The relaxed crystal is itself among the listed phases, one from OQMD.", "No lower state came from starting with parallel spins."]}, "run_times": {"relaxation_and_ground_state": ["The learned potential PET-MAD, first guess at the structure, which DFT may not use (3 atoms): 23 s on 4 vCPUs (AMD EPYC).", "r²SCAN single point, 4 runs (3 atoms): from 5 s to 9 s (both of those: 600 k-points, spin-polarised, light settings) on 4 vCPUs, summing to 29 s.", "r²SCAN relaxation, 2 runs (3 atoms): 17 s (864 k-points, 6 steps) and 53 s (4,608 k-points, 4 steps) on 4 vCPUs (Intel Xeon).", "r²SCAN single point with band energies (3 atoms, 864 k-points, bands at 387 k-points): 20 s on 4 vCPUs (AMD EPYC).", "r²SCAN single point with density of states (3 atoms, 3,087 k-points): 19 s on 4 vCPUs (AMD EPYC).", "r²SCAN+SOC single point with density of states (3 atoms, 3,087 k-points): 52 s on 4 vCPUs (AMD EPYC).", "Together these used 14 vCPU-minutes."]}}